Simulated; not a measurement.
{"formula": "CeSbO4Cl", "space_group": "C2/m", "property": "band gap", "method": {"name": "HSE06, without phonons or spin–orbit coupling, but for the values that name the coupling", "program": "dft", "known_error": "In our three tests on gaps that end in an empty f level, HSE06 without spin–orbit coupling lay 0 to 1.1 eV above the measured optical gap."}, "notes": ["HSE06's band edges were sought on its k-mesh, at points where the ground state's bands lie at or near their edges, and where its own levels pointed to a narrower gap. So a place that symmetry doesn't fix is usually taken from those bands, and is only rough.", "The change that spin–orbit coupling makes to the gap is from HSE06 made self-consistent with it.", "Coordinates of k are in the reciprocal axes of the conventional cell."], "values": {"band_gap_eV": 2.88, "gap_type": "indirect, but nearly direct", "valence_top_at": "near k = (0, 0.33, 0.5)", "conduction_bottom_at": "Γ", "least_direct_gap_eV": 2.9, "least_direct_gap_at": "near k = (0, 0.26, 0)", "band_gap_with_spin_orbit_eV": 2.78, "least_direct_gap_with_spin_orbit_eV": 2.8}, "structure": {"cell": {"a": 9.74, "b": 7.388, "c": 8.235, "beta": 123.79}, "sites": [["Ce", "4i", 0.2122, 0, 0.2459], ["Sb", "4i", 0.1418, 0, 0.7239], ["O", "4i", 0.0847, 0, 0.9167], ["O", "4i", 0.1007, 0, 0.4521], ["O", "8j", 0.2423, 0.28, 0.212], ["Cl", "4i", 0.4677, 0, 0.6697]], "relaxed_in": "r²SCAN", "starting_structure": "a calculated one from the Alexandria database"}, "ground_state": {"method": "r²SCAN", "program": "dft", "energy_above_hull_meV_per_atom": 87, "band_gap_eV": 1.69, "band_gap_with_spin_orbit_eV": 1.57, "magnetic_order": "none"}, "run_times": {"this_property": ["HSE06 single point with band energies, 2 runs (14 atoms): 39 s (16 k-points, bands at 3 k-points) and 4.2 min (36 k-points, bands at 10 k-points) on 16 vCPUs (Intel Xeon).", "HSE06+SOC single point with band energies (14 atoms, 16 k-points, bands at 3 k-points): 6.7 min on 16 vCPUs (Intel Xeon).", "Together these used 3.1 vCPU-hours."]}}